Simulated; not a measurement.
{"material": "amorphous Nd₀.₆B₀.₄O₁.₀₉N₀.₂₇ on GaN", "family": "amorphous insulators on GaN and silicon carbide", "design": {"channel": "GaN", "host": "Nd", "guest": "B", "share": 0.4, "nitrogen": 0.2}, "what": "one cell of amorphous Nd₀.₆B₀.₄O₁.₀₉N₀.₂₇", "formula": "Nd27B18N13O48", "method": "Quenched from the melt with the learned potential PET-MAD, which also gave the vibrations, and relaxed with its cell in r²SCAN (our DFT code). The gap with vibrations is from one snapshot, so its difference from the gap at rest is noisy. A gap is at Γ. It passes over one filled level for every 20 anions, and up to as many empty ones that are spread over fewer than ten atoms. The optical permittivity is from r²SCAN in VASP.", "check_against_measurements": {"summary": "Barriers for holes were compared with 18 photoemission values from three groups, mostly of simple oxides on GaN. A change of insulator within one group's values was 0.63 eV off, against 1.03 eV for predicting no change, but among the metal oxides alone it was hardly better than predicting no change. Barriers for electrons failed the same check (1.6 eV off, no better than no change), and oxynitrides, the interface's own dipole and the other properties are unchecked.", "properties": {"barrier for holes": {"bar": "missed, with an error in a change of 0.63 eV, where 0.5 was allowed and predicting no change gives 1.03", "least_change_taken_as_resolved": "0.65 eV"}}, "failed": {"barrier for electrons": "an error in a change of 1.63 eV, against a bar of 0.50 and 1.60 for predicting no change"}}, "known_limit": "Against 12 measured cases on GaN and SiC, ten of this method's conduction edges were within about 0.8 eV, as often high as low. MgO's was about 3 eV too low, and that of an oxide of Al and Ti 1.5 eV too high. So a change in the barrier for electrons between insulators was no better than predicting none. Where our DFT code holds a lanthanide's 4f shell in the core, it uses pslibrary's PAW files with an added f projector. That projector was set by agreement with VASP, so a repeat in VASP isn't wholly independent.", "caveats": ["The learned potential treated Nd as La. DFT has Nd with its 4f shell in the core, so the edges leave out any 4f levels.", "By our own rule, a cell is partly crystallised if its cations' strongest Bragg peak is over half a perfect crystal's. Glassy ones have 0.15 to 0.4 of it, and some lie between.", "The hybrid's gaps of these glasses can miss those of real films by about 2 eV either way. Silica's is 9.9 eV against a measured 8.9 (Afanas'ev and Stesmans, 2000), and MgO's barriers on GaN are 2.3 eV for holes and 0.1 for electrons, against a measured 1.2 and 2.8 (Supardan and colleagues, 2019)."], "quench_ps": 14.1, "partly_crystallised": false, "density_g_cm3": 5.588, "optical_permittivity_zz": 3.827, "gap_ev": {"r2scan": 3.716, "hse06": 4.568, "dielectric_dependent_pbe0": 5.396, "dielectric_dependent_pbe0_with_vibrations": 5.17}, "cations": {"B": {"anions_around": 2.667, "median_bond_angstrom": 1.375}, "Nd": {"anions_around": 7.0, "median_bond_angstrom": 2.466}}, "largest_force_left_ev_angstrom": 0.045, "structure_from_learned_potential": {"lattice_angstrom": [[11.641, 0.0, 0.0], [0.0, 11.641, 0.0], [0.0, 0.0, 11.641]], "sites_fractional": [["Nd", 0.9397, 0.6255, 0.9861], ["Nd", 0.7066, 0.3722, 0.9419], ["B", 0.9757, 0.3516, 0.459], ["Nd", 0.5075, 0.8574, 0.4509], ["O", 0.9739, 0.9895, 0.5385], ["Nd", 0.2223, 0.6559, 0.1108], ["Nd", 0.053, 0.7399, 0.3312], ["Nd", 0.2186, 0.2764, 0.2392], ["N", 0.68, 0.1651, 0.8999], ["O", 0.0974, 0.7439, 0.9571], ["O", 0.3825, 0.7987, 0.0482], ["Nd", 0.4423, 0.2159, 0.4805], ["N", 0.8784, 0.7599, 0.7436], ["Nd", 0.3152, 0.9605, 0.6746], ["N", 0.5473, 0.6844, 0.823], ["O", 0.6925, 0.5604, 0.3339], ["O", 0.4389, 0.0621, 0.0818], ["O", 0.8103, 0.9942, 0.3711], ["O", 0.3024, 0.1699, 0.6476], ["B", 0.7378, 0.3211, 0.68], ["Nd", 0.2175, 0.9192, 0.9553], ["B", 0.816, 0.8202, 0.8143], ["N", 0.2379, 0.5199, 0.9522], ["N", 0.9965, 0.4642, 0.4682], ["O", 0.7834, 0.6885, 0.099], ["Nd", 0.4262, 0.2002, 0.9399], ["Nd", 0.0414, 0.3336, 0.8223], ["Nd", 0.131, 0.1462, 0.5084], ["O", 0.8247, 0.3532, 0.7582], ["B", 0.6569, 0.1458, 0.7822], ["B", 0.3283, 0.6843, 0.3764], ["O", 0.7213, 0.3302, 0.2678], ["O", 0.5085, 0.8825, 0.6699], ["N", 0.676, 0.215, 0.6819], ["O", 0.371, 0.011, 0.8625], ["O", 0.886, 0.4307, 0.0616], ["B", 0.7405, 0.666, 0.3576], ["O", 0.16, 0.3156, 0.6532], ["O", 0.6466, 0.1951, 0.4021], ["Nd", 0.8619, 0.5377, 0.6574], ["B", 0.4664, 0.7251, 0.0969], ["O", 0.5551, 0.3742, 0.3831], ["O", 0.7209, 0.6506, 0.582], ["O", 0.2334, 0.6186, 0.3429], ["B", 0.2432, 0.2509, 0.7119], ["B", 0.0591, 0.9083, 0.5376], ["O", 0.424, 0.6262, 0.1476], ["B", 0.5941, 0.9623, 0.6676], ["O", 0.9686, 0.8922, 0.2177], ["N", 0.954, 0.24, 0.4408], ["B", 0.0586, 0.92, 0.146], ["O", 0.7342, 0.5639, 0.8368], ["O", 0.5097, 0.3787, 0.8249], ["O", 0.5685, 0.3004, 0.0687], ["O", 0.0459, 0.0048, 0.0662], ["Nd", 0.5985, 0.1314, 0.1862], ["Nd", 0.8192, 0.8188, 0.5314], ["O", 0.7191, 0.4001, 0.5924], ["Nd", 0.5168, 0.448, 0.1858], ["O", 0.9936, 0.5335, 0.8115], ["N", 0.4241, 0.4214, 0.6242], ["Nd", 0.9363, 0.1047, 0.2561], ["Nd", 0.3429, 0.9898, 0.2537], ["Nd", 0.7436, 0.8663, 0.2162], ["O", 0.2924, 0.7878, 0.8012], ["Nd", 0.0935, 0.7362, 0.7475], ["B", 0.4712, 0.3907, 0.7219], ["N", 0.3294, 0.3547, 0.0805], ["O", 0.6439, 0.5425, 0.066], ["O", 0.7578, 0.8822, 0.8857], ["O", 0.6721, 0.9615, 0.5802], ["O", 0.2491, 0.2605, 0.828], ["Nd", 0.222, 0.4816, 0.5185], ["O", 0.4015, 0.1841, 0.2836], ["B", 0.6688, 0.6587, 0.0813], ["B", 0.6492, 0.3039, 0.3556], ["O", 0.3959, 0.0204, 0.4752], ["B", 0.9471, 0.3296, 0.0809], ["N", 0.8602, 0.6915, 0.3563], ["B", 0.0475, 0.0468, 0.764], ["O", 0.1635, 0.8653, 0.1652], ["O", 0.9462, 0.2507, 0.9937], ["O", 0.0325, 0.6069, 0.1762], ["Nd", 0.8568, 0.0713, 0.9368], ["O", 0.5495, 0.9545, 0.2794], ["O", 0.1454, 0.1051, 0.3027], ["Nd", 0.5274, 0.8771, 0.9062], ["O", 0.7822, 0.0518, 0.1284], ["O", 0.0002, 0.3105, 0.1839], ["O", 0.3384, 0.7953, 0.3388], ["N", 0.1166, 0.9558, 0.775], ["Nd", 0.7984, 0.1244, 0.53], ["O", 0.5967, 0.0372, 0.7593], ["N", 0.9775, 0.1374, 0.7608], ["B", 0.6423, 0.6259, 0.8296], ["O", 0.6647, 0.7568, 0.3796], ["O", 0.0296, 0.7912, 0.538], ["B", 0.2836, 0.4328, 0.0106], ["O", 0.2112, 0.5986, 0.6676], ["O", 0.2541, 0.3042, 0.4277], ["N", 0.586, 0.7518, 0.0843], ["Nd", 0.8769, 0.4874, 0.2711], ["O", 0.4066, 0.6389, 0.4531], ["Nd", 0.5795, 0.5357, 0.5137], ["Nd", 0.3575, 0.6021, 0.7994], ["O", 0.1709, 0.9382, 0.5223]]}, "structure_after_r2scan": {"lattice_angstrom": [[11.151, -0.201, -0.29], [-0.201, 11.692, -0.098], [-0.29, -0.098, 11.497]], "sites_fractional": [["Nd", 0.9513, 0.6162, 0.9767], ["Nd", 0.7126, 0.3585, 0.945], ["B", 0.9656, 0.3424, 0.455], ["Nd", 0.505, 0.8591, 0.4367], ["O", 0.9751, 0.9859, 0.5201], ["Nd", 0.2303, 0.6698, 0.1119], ["Nd", 0.0636, 0.7598, 0.3277], ["Nd", 0.2418, 0.2563, 0.2226], ["N", 0.6548, 0.1634, 0.8855], ["O", 0.1116, 0.7447, 0.9524], ["O", 0.3872, 0.8082, 0.0555], ["Nd", 0.4553, 0.226, 0.4957], ["N", 0.8939, 0.7379, 0.7621], ["Nd", 0.3387, 0.9757, 0.6805], ["N", 0.552, 0.6591, 0.8006], ["O", 0.6852, 0.5753, 0.3292], ["O", 0.3, 0.0983, 0.0901], ["O", 0.7815, 0.0366, 0.3502], ["O", 0.3124, 0.1764, 0.655], ["B", 0.7152, 0.3118, 0.6715], ["Nd", 0.2261, 0.9388, 0.9666], ["B", 0.8219, 0.8051, 0.8149], ["N", 0.2452, 0.5299, 0.9621], ["N", 0.9804, 0.456, 0.4702], ["O", 0.8009, 0.6994, 0.0805], ["Nd", 0.426, 0.2013, 0.9572], ["Nd", 0.0319, 0.3054, 0.8237], ["Nd", 0.1423, 0.1485, 0.5007], ["O", 0.8203, 0.3269, 0.7434], ["B", 0.6315, 0.1394, 0.7661], ["B", 0.3177, 0.6889, 0.3883], ["O", 0.7281, 0.3531, 0.284], ["O", 0.5134, 0.8579, 0.6475], ["N", 0.6415, 0.2087, 0.6644], ["O", 0.3946, 0.0138, 0.8796], ["O", 0.8895, 0.4323, 0.0748], ["B", 0.7416, 0.6787, 0.3557], ["O", 0.1529, 0.3058, 0.6546], ["O", 0.6559, 0.2232, 0.421], ["Nd", 0.8699, 0.5148, 0.6621], ["B", 0.4752, 0.7334, 0.1013], ["O", 0.5499, 0.3908, 0.3867], ["O", 0.7401, 0.6393, 0.5806], ["O", 0.2219, 0.6135, 0.3657], ["B", 0.2437, 0.2497, 0.7178], ["B", 0.0689, 0.9139, 0.5357], ["O", 0.4368, 0.6407, 0.1639], ["B", 0.6001, 0.9434, 0.6541], ["O", 0.9609, 0.9056, 0.2192], ["N", 0.9552, 0.2294, 0.4388], ["B", 0.0467, 0.925, 0.1379], ["O", 0.7411, 0.5391, 0.8364], ["O", 0.5059, 0.3714, 0.8339], ["O", 0.5851, 0.2875, 0.084], ["O", 0.0278, 0.9982, 0.0494], ["Nd", 0.6198, 0.1351, 0.2317], ["Nd", 0.8308, 0.8045, 0.5433], ["O", 0.6947, 0.4029, 0.5994], ["Nd", 0.5354, 0.4568, 0.186], ["O", 0.9909, 0.4925, 0.8268], ["N", 0.4155, 0.4336, 0.6339], ["Nd", 0.9399, 0.1117, 0.2502], ["Nd", 0.3276, 0.9944, 0.2623], ["Nd", 0.7413, 0.8695, 0.2073], ["O", 0.321, 0.7898, 0.8014], ["Nd", 0.112, 0.7533, 0.7486], ["B", 0.4675, 0.3927, 0.7294], ["N", 0.3478, 0.3707, 0.0912], ["O", 0.6544, 0.5456, 0.0593], ["O", 0.752, 0.8751, 0.8638], ["O", 0.6897, 0.947, 0.5779], ["O", 0.2479, 0.2574, 0.836], ["Nd", 0.2066, 0.4713, 0.5172], ["O", 0.4235, 0.178, 0.2917], ["B", 0.6821, 0.6624, 0.0671], ["B", 0.6531, 0.329, 0.3704], ["O", 0.4135, 0.0285, 0.4857], ["B", 0.9452, 0.3288, 0.0835], ["N", 0.8673, 0.7028, 0.3553], ["B", 0.0433, 0.0364, 0.762], ["O", 0.1562, 0.8728, 0.1615], ["O", 0.9151, 0.2524, 0.991], ["O", 0.039, 0.6216, 0.1787], ["Nd", 0.8309, 0.0651, 0.9309], ["O", 0.538, 0.9523, 0.2578], ["O", 0.1456, 0.0951, 0.3059], ["Nd", 0.5213, 0.848, 0.8847], ["O", 0.7688, 0.0482, 0.1174], ["O", 0.0176, 0.2999, 0.1763], ["O", 0.311, 0.7975, 0.3419], ["N", 0.1338, 0.9639, 0.7702], ["Nd", 0.8039, 0.1194, 0.5343], ["O", 0.584, 0.0226, 0.7401], ["N", 0.9548, 0.1109, 0.757], ["B", 0.6474, 0.6002, 0.8199], ["O", 0.6735, 0.7731, 0.3827], ["O", 0.0435, 0.7963, 0.5435], ["B", 0.2952, 0.4466, 0.0226], ["O", 0.1929, 0.5958, 0.6658], ["O", 0.2602, 0.3012, 0.4231], ["N", 0.5964, 0.7537, 0.0693], ["Nd", 0.8807, 0.5085, 0.2725], ["O", 0.4163, 0.663, 0.4577], ["Nd", 0.5726, 0.5459, 0.5211], ["Nd", 0.3491, 0.5887, 0.7966], ["O", 0.1848, 0.9502, 0.5268]]}, "run_times": ["r²SCAN and HSE06 on the channel's crystal in our DFT code (4 atoms): 11 s on 16 vCPUs (Intel Xeon).", "melt, quench and vibrations of the glass with PET-MAD, 6 runs (106 atoms): 1,444 to 1,921 s each on 4 vCPUs (AMD EPYC).", "r²SCAN relaxation of the glass in our DFT code, 6 runs (106 atoms): 229 to 517 s each on 16 vCPUs (AMD EPYC, Intel Xeon).", "levels of the glass in our DFT code, once with HSE06 and twice with dielectric-dependent PBE0, 6 runs (106 atoms): 232 to 875 s each on 16 vCPUs (AMD EPYC, Intel Xeon).", "melt and quench of the insulator on the channel with PET-MAD, 10 runs (290 atoms): 1,197 to 2,632 s each on 16 vCPUs (AMD EPYC).", "r²SCAN relaxation of the stack in our DFT code, 10 runs (380 atoms): 529 to 1,975 s each on 16 vCPUs (AMD EPYC, Intel Xeon)."]}